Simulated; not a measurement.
{"step": "Si2* → 2 Si*", "face": "CoAl(110)", "about": "Part of a survey of atoms and small clusters of C, B, Si and P, some with N or O, which a precursor or co-reactant might leave in the thermal atomic layer deposition of CoAl on itself. The slab was cut from the crystal at rev-vdW-DF2's lattice (a = 2.839 Å), and is 6.2 Å thick, with its lowest 50% of atoms held and Al and Co outermost. It's the face that NiAl and RhAl have lowest in rev-vdW-DF2, and its surface energy is 5% above that of CoAl's own lowest, (210), at the middle of the film's range of chemical potentials. In rev-vdW-DF2's tests of this slab with Cl, CO and an adatom, a finer k-mesh than the energies' moved an energy of adsorption by up to 0.02 eV (0.8%), a wider cell (where the site was the same) by 0.006 eV (0.3%), and more held layers by 0.04 eV (1.9%), where the percentages are of those energies' mean size. The clean slab has no moment in rev-vdW-DF2, but r²SCAN+rVV10 has a magnetic state that is 41 meV an atom lower, which isn't used.", "method": "Plane-wave PAW DFT in our DFT code. rev-vdW-DF2 made the structures and vibrations, from starts that learned potentials proposed, and r²SCAN+rVV10, optB88-vdW and RPBE are single points on those structures. optB88-vdW is close kin to rev-vdW-DF2, so their agreement shows little, and RPBE has no dispersion, so it binds large fragments too weakly. A star marks what is adsorbed. Each fragment is alone in its cell on a clean face, where a film that grows is crowded and rough. Energies are electronic, with no zero-point energy unless they say so. The slab is Al32Co32, with its lowest 32 atoms held, in a cell of 0.91 nm² by 20 Å, with a dipole correction. Its k-mesh is 2×2 shifted for structures and 3×3 shifted for energies, which are extrapolated from a Gaussian smearing of 0.2 eV. Each energy had a search for lower electronic states. rev-vdW-DF2's also tested for a magnet, and the other methods have spin only where it found one. Wavenumbers are with the slab held still, so by the reduced mass the stretch of a bond to one of its atoms is too low, by up to about half where that atom is much the lighter. Reactants and products are each at their lowest found, and apart, from runs that aren't among those timed here. Atoms count as bonded within 1.22 times the sum of their covalent radii plus 0.1 Å, and hollows of different stacking aren't told apart.", "search": "The learned potential PET-MAD began 18 scans and 40 guesses with the bonds half made, and refined the lowest, which it also tried at 24 other places. Another learned potential climbed from 32 copies of the lowest tops. DFT tried 2 of the lowest paths, and a lower one may exist. Moves between sites and conformers are taken to be faster than the step. One calculator jumped between all these structures, which is the likely cause of any warning on its trajectory's energy.", "known_errors": ["Against 15 barriers of small molecules on Ru, Rh, Ir and NiAl, derived from measurements (three are those of functionals that match molecular beams, one of them RPBE), the mean absolute error was 0.41 eV (46% of the mean size) in rev-vdW-DF2, 0.50 (55%) in r²SCAN+rVV10, 0.35 (39%) in optB88-vdW and 0.16 (18%) in RPBE. On average rev-vdW-DF2 put the 7 from the gas 0.56 eV (77%) too low, the 5 splittings on the surface 0.29 eV (31%) too low and the 3 recombinations 0.28 eV (22%) too high. In rev-vdW-DF2, 29 differences between them of over 0.2 eV (0.87 on average) were 58% off, and 86% had the right sign. So rev-vdW-DF2 missed our pass mark (0.2 eV and 25%, with differences under 50% off and 85% right in sign). RPBE met it. Trends between faces are barely tested. No measured case had a halogen, a precursor or a large ligand, or was on Mo or a silicide.", "No measured case had B, Si, P, a bare cluster or a C–C scission, and the error in an energy of formation grows with each atom.", "A random 162 steps were searched again on PET-MAD alone, about three times as hard and from another seed. In rev-vdW-DF2 its top was over 0.1 eV lower (about 14% of a typical barrier) in 24, and that much higher in 11. Only 10 of the lower ones were converged saddles that lead to the products, and those were at most 0.5 eV lower.", "As a test of the program alone, VASP made r²SCAN+rVV10 single points on the same structures for 1099 steps of smaller fragments without spin. Its barriers differed from our DFT code's by a mean 0.004 eV (0.6% of their mean size), and by at most 0.03."], "outcome": "The top is a saddle that was converged on DFT's forces, with a negative curvature along its mode. DFT relaxations from its two sides gave the structures before and after it. Those could stop at 0.05 eV/Å, so either may be a shelf and no true minimum.", "top_above_the_reactants_eV": {"rev-vdW-DF2": 0.47, "r²SCAN+rVV10": 0.62, "optB88-vdW": 0.44, "RPBE": 0.48, "range": "0.18 eV, 36% of their mean size (0.18 eV without RPBE)"}, "reaction_energy_eV": {"rev-vdW-DF2": -0.16, "r²SCAN+rVV10": -0.11, "optB88-vdW": -0.18, "RPBE": -0.08, "range": "0.10 eV, 75% of their mean size (0.07 eV without RPBE)", "signs": "agree"}, "rates": {"about": "By transition-state theory, at kT/h over the highest in free energy of the top and the two sides, with no tunnelling, diffusion or count of equivalent paths. Where two fragments meet, a constant is per site, and is to be multiplied by both coverages. The adsorbate's atoms vibrate harmonically on a rigid slab, with imaginary modes and those under 50 cm⁻¹ raised to that, which understates the entropy of what is loosely bound.", "°C": [200, 300, 400], "forward": {"rev-vdW-DF2_zero_point_change_to_the_top_eV": -0.01, "rev-vdW-DF2_prefactor_over_the_top_at_300_°C_per_s": "4.3e+12", "log10_rate_constant_per_s": {"rev-vdW-DF2": [7.7, 8.6, 9.2], "r²SCAN+rVV10": [6.2, 7.3, 8.1], "optB88-vdW": [8.0, 8.8, 9.4], "RPBE": [7.7, 8.6, 9.2], "range": [1.8, 1.5, 1.3], "range_without_RPBE": [1.8, 1.5, 1.3]}}, "backward": {"rev-vdW-DF2_zero_point_change_to_the_top_eV": -0.02, "rev-vdW-DF2_prefactor_over_the_top_at_300_°C_per_s": "7.0e+12", "log10_rate_constant_per_s": {"rev-vdW-DF2": [6.3, 7.4, 8.3], "r²SCAN+rVV10": [5.3, 6.7, 7.6], "optB88-vdW": [6.3, 7.5, 8.3], "RPBE": [7.1, 8.1, 8.9], "range": [1.8, 1.4, 1.3], "range_without_RPBE": [1.0, 0.8, 0.7]}}}, "in_rev-vdW-DF2": {"apart": {"Si2*": "Si to 2 Al and 2 Co (×2)", "Si*": "Si to 2 Al and 2 Co"}, "along_the_path": {"before": {"eV_against_the_top_on_the_structures_mesh": -0.01, "parting_Si1–Si2_Å": 2.53, "bonded": "Si to 2 Al and 1 Co; Si to 2 Al and 2 Co"}, "top": {"eV_against_the_top_on_the_structures_mesh": 0.0, "parting_Si1–Si2_Å": 2.69, "bonded": "Si to 2 Al and 1 Co; Si to 2 Al and 2 Co"}, "after": {"eV_against_the_top_on_the_structures_mesh": -0.6, "parting_Si1–Si2_Å": 3.99, "bonded": "Si to 2 Al and 2 Co (×2)"}}, "at_the_top": {"bonds_to_the_slab_Å": {"Si1–Co(s)": [2.2], "Si1–Al(s)": [2.49, 2.82], "Si2–Co(s)": [2.25, 2.27], "Si2–Al(s)": [2.53, 2.95]}, "own_bonds_Å": {"Si1–Si2": 2.69}, "bader_charge_e": -0.14, "bader_charges_e": {"Si1": -0.1, "Si2": -0.04}, "work_function_eV": {"clean": 5.0, "with_it": 4.88}, "d_band_centre_of_the_bonded_atoms_when_clean_eV": -0.72, "largest_move_of_a_slab_atom_Å": 0.32, "wavenumbers_cm-1": "5i 150 173 196 282 309", "structure_Å": "Si1 0.00 0.00 1.78; Si2 1.55 -2.20 1.62; Al(s) 0.16 -1.34 -0.31; Al(s) 1.90 1.05 -0.02; Co(s) -0.56 1.02 -0.09; Al(s) 3.55 -3.61 -0.01; Co(s) 2.66 -1.28 -0.11; Co(s) 1.06 -3.60 -0.10"}}, "run_times": ["a search for a fragment's poses with the learned potential PET-MAD (66 atoms): 104 s on 16 vCPUs (AMD EPYC).", "a search for a step's saddles with the learned potential PET-MAD (66 atoms): 343 s on 16 vCPUs (AMD EPYC).", "rev-vdW-DF2 search for a saddle and its ends in our DFT code, with the learned potential PET-MAD choosing the steps (66 atoms): 397 s on 16 vCPUs (AMD EPYC).", "rev-vdW-DF2 relaxation of a slab in our DFT code (64 atoms): 17 s on 16 vCPUs (AMD EPYC).", "rev-vdW-DF2 single point on a slab in our DFT code, with a search for lower electronic states, 3 runs (64 to 66 atoms): 13 to 661 s each on 16 vCPUs (AMD EPYC, Intel Xeon).", "r²SCAN+rVV10 single point on a slab in our DFT code, with a search for lower electronic states, 2 runs (64 to 66 atoms): 73 to 79 s each on 16 vCPUs (AMD EPYC).", "optB88-vdW single point on a slab in our DFT code, with a search for lower electronic states, 2 runs (64 to 66 atoms): 27 to 28 s each on 16 vCPUs (AMD EPYC).", "RPBE single point on a slab in our DFT code, with a search for lower electronic states, 2 runs (64 to 66 atoms): 16 to 27 s each on 16 vCPUs (AMD EPYC).", "searches for saddles and their ends with a learned potential, and not DFT (66 atoms): 12 s on one shared H100.", "rev-vdW-DF2 force constants of an adsorbate by finite differences in our DFT code (66 atoms): 76 s on 16 vCPUs (AMD EPYC)."]}